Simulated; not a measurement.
{"formula": "Cs2Sc2HfS6", "space_group": "C2/m", "property": "refractive index and optical absorption", "method": {"name": "r²SCAN+rVV10 by independent particles, moved to HSE06's gap, without excitons, local fields, phonons or spin–orbit coupling", "program": "dft", "known_error": "In our tests on 54 crystals with direct gaps over 1.2 eV, it missed the refractive index measured below the gap by 3% on average, while Abbe numbers were about a quarter too high, and absorption near the edge was often only half the measured."}, "notes": ["The onsets share the error of HSE06's gap. In our tests on 150 semiconductors to which it gave 1 to 4 eV, HSE06 missed the measured gap by 0.3 eV on average, and was up to about 1 eV too narrow in ionic ones.", "Coordinates of k are in the reciprocal axes of the conventional cell.", "The remaining notes are on the crystal's structure and ground state.", "The gap in r²SCAN+rVV10 is typically 20 to 30% too narrow, by our tests."], "values": {"refractive_index_at_long_wavelengths": 2.29, "electronic_permittivity": 5.26, "refractive_index_at_589_nm": 2.44, "refractive_index_at_589_nm_by_polarisation": {"perpendicular to the ab plane": 2.3, "along a": 2.51, "along b": 2.51}, "birefringence_at_long_wavelengths": 0.152, "birefringence_at_589_nm": 0.215, "abbe_number": 11, "onset_of_direct_absorption_at_1_per_μm_eV": 3.42, "onset_above_band_gap_eV": 0.83, "onset_of_direct_absorption_at_10_per_μm_eV": 3.48, "direct_absorption_at_589_nm_per_μm": 0, "efficiency_of_an_ideal_solar_cell_0.5_μm_thick_by_direct_absorption_percent": 1.3}, "structure": {"cell": {"a": 6.49, "b": 11.24, "c": 8.429, "beta": 105.15}, "sites": [["Cs", "4g", 0, 0.1673, 0], ["Sc", "4h", 0, 0.3331, 0.5], ["Hf", "2c", 0, 0, 0.5], ["S", "4i", 0.2709, 0, 0.3271], ["S", "8j", 0.2239, 0.1635, 0.6734]], "relaxed_in": "r²SCAN+rVV10", "starting_structure": "a calculated one from the Alexandria database"}, "ground_state": {"method": "r²SCAN+rVV10", "program": "dft", "energy_above_hull_meV_per_atom": 0, "magnetic_order": "none"}, "notes_on_the_results": {"notes": ["Every transition is moved up by 0.69 eV, which makes the least direct gap 3.17 eV, as in HSE06. The band gap in HSE06 is 2.58 eV, and without phonons nothing is absorbed between the two.", "The transition across r²SCAN+rVV10's least direct gap, at the zone-boundary point k = (0, 1, 0), is forbidden or nearly so: its Kane energy 2|p|²/m is under 0.01 eV. The first transition at that point whose mean Kane energy is 1 eV or more lies 0.58 eV higher.", "The polarisations' onsets lie close together: their spread, from where one reaches 1 per μm to where all do, is 0.04 eV.", "Up to 10 eV, the mean ε₂, smoothed by 0.1 eV, has peaks of 9.2 at 3.9 eV and 7.9 at 6.0 eV.", "Sunlight (AM1.5G) offers 5.2 mA/cm² above the band gap of 2.58 eV, of which a film 500 nm thick on a mirror, with no reflection at its front, absorbs 0.6 by direct transitions. With only the radiative loss of a perfect absorber with that gap, a film's efficiency would be 1.3%. With so indirect a gap a real film also absorbs with a phonon's help, as silicon does, and could be far more efficient.", "Spin–orbit coupling, which is left out, narrows the band gap by 0.05 eV, but hardly changes the least direct one."]}, "run_times": {"this_property": ["HSE06 single point with band energies (11 atoms, 30 k-points, bands at 6 k-points): 11 s on 16 vCPUs (AMD EPYC).", "r²SCAN+rVV10 single point with independent-particle optics (11 atoms, 63 k-points, 120 bands, k·p interpolation between the k-points): 1.7 min on 4 vCPUs (Intel Xeon).", "r²SCAN+rVV10 single point with independent-particle optics (11 atoms, 63 k-points, 1 k-point for the optics, 36 empty bands): 43 s on 4 vCPUs (Intel Xeon).", "Together these used 13 vCPU-minutes."]}}